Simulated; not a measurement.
{"formula": "DyNbO4", "space_group": "I4_1/a", "property": "point defect", "of": {"defect": "interstitial Dy"}, "method": {"name": "HSE06 supercell at one k-point, with the atoms held where r²SCAN left them after a search in PBEsol, and corrected for its size, with the 4f electrons of Dy held in the core, as many as Dy³⁺ has", "program": "VASP 6.6.1, with our DFT code for the band gap and the permittivities, and pydefect 0.10.1 for the correction", "known_error": "This sort of defect wasn't checked systematically, but donors' levels deeper than 0.1 eV were 0.3 eV from measured ones on average, and anion vacancies' 0.5 eV; any level at which the 4f shell of Dy gains or loses an electron is missing, and so is any charge that needs one."}, "notes": ["Charges from +3 to −1 were calculated, in a supercell of 60 atoms whose images lie 9.9 Å apart. There, at one mean-value k-point, away from Γ, VASP relaxed 15 defect structures with PBEsol, and then, with r²SCAN, the best at each charge that the defect held. A relaxation stops, often at its first step in the second functional, once it is predicted to gain under 4 meV more in the first or 8 meV in the second, and that gain is counted. One that runs out of steps may have up to 50 meV left. The size correction (after Kumagai and Oba) uses a static permittivity of 14 to 21 by axis.", "Each charge's spin was chosen at a k-point that splits degenerate levels, and in PBEsol unless another came close there, so a higher one may be the true one. Only its likeliest places were calculated, so a lower one may have been missed. Only the nearest neighbours are listed, so longer bonds may be left out.", "The remaining notes are on the crystal's structure and ground state.", "Dy is calculated as trivalent, with its 4f electrons held in the core, so their moment and levels are left out. Its PAW file is pslibrary's, regenerated with an added f projector that was set by agreement with VASP.", "The gap in r²SCAN is usually too narrow, but the 4f levels that are left out, above all Pr's and Tb's, can really lie inside a wide gap, and make the real one narrower still."], "caution": "Some of these results are doubtful; see the notes after them.", "structure": {"origin_choice": 2, "cell": {"a": 5.191, "c": 10.965}, "sites": [["Dy", "4a", 0, 0.25, 0.125], ["Nb", "4b", 0, 0.25, 0.625], ["O", "16f", 0.1778, 0.0003, 0.2852]], "relaxed_in": "r²SCAN", "starting_structure": "a calculated one from the Materials Project"}, "values": {"host_band_gap_eV": 5.46, "stable_charges": [3, 2, 1, 0, -1], "transition_levels": [{"charges": "+3/+2", "above_valence_band_eV": 3.34, "below_conduction_band_eV": 2.11}, {"charges": "+2/+1", "above_valence_band_eV": 3.71, "below_conduction_band_eV": 1.74}, {"charges": "+1/0", "above_valence_band_eV": 4.15, "below_conduction_band_eV": 1.31}, {"charges": "0/-1", "above_valence_band_eV": 5.38, "below_conduction_band_eV": 0.07}]}, "ground_state": {"method": "r²SCAN", "program": "our DFT code", "energy_above_hull_meV_per_atom": 0, "magnetic_order_without_4f_moments": "none"}, "notes_on_the_results": {"notes": ["VASP then ran HSE06 on five of the defect's structures and on the perfect cell, with the atoms held. Those are the states that were stable in r²SCAN or might become so, and the hybrid hasn't tested any other charge. The valence-band top is the perfect cell's highest level, moved by r²SCAN's step from its k-point to the true top, and the gap of 5.5 eV is HSE06's by our DFT code. The 4f electrons of Dy are held in the core, so any band edge, level or trapping that they would bring is left out.", "As the Fermi level rises through the gap, the defect's charge goes from +3 to +2, then +1, then 0, then −1. (+3/+2) lies 3.34 eV above the valence-band top and 2.11 eV below the conduction-band bottom. (+2/+1) lies 3.71 eV above the valence-band top and 1.74 eV below the conduction-band bottom. (+1/0) lies 4.15 eV above the valence-band top and 1.31 eV below the conduction-band bottom. (0/−1) lies 5.38 eV above the valence-band top and 0.07 eV below the conduction-band bottom.", "Counting from the valence-band top, the study from r²SCAN's energies, in the same gap, has (+3/+2) at 3.36 eV; (+2/+1) at 3.74 eV; (+1/0) at 4.14 eV; (0/−1) at 4.95 eV.", "At a charge of +3, it has 6 O at 2.15 to 2.22 Å. At a charge of +2, with one unpaired electron and 76% of the atoms' spin on one Nb, it has 6 O at 2.19 to 2.22 Å. At a charge of +1, with two unpaired electrons and 79% of the atoms' spin on two Nb, it has 6 O at 2.18 to 2.30 Å. At a charge of 0, with one unpaired electron and 87% of the atoms' spin on three Nb, it has 8 O at 2.25 to 2.65 Å. At a charge of −1, it has 8 O at 2.27 to 2.68 Å and 1 Nb at 2.75 Å.", "The level (0/−1) lies so near the conduction-band bottom that the charge −1 may not be stable. In the study in r²SCAN, the last electron at a charge of −1 is bound hardly more deeply, if at all, than one that traps itself in the perfect crystal, which gains 0.70 eV with its self-interaction avoided. So it may belong or pass to the host, and that charge may not be stable. In such a compound of Nb, HSE06's gap may be too wide as well as too narrow, and the levels' depths err with it.", "Another form of this crystal is 3 meV per atom lower, so this one may be unstable to a distortion that this supercell can't hold."]}, "run_times": {"this_property": ["Our DFT code, r²SCAN single point (12 atoms, 75 k-points): 5 s on 4 vCPUs (Intel Xeon).", "Our DFT code, HSE06 single point with band energies (12 atoms, 32 k-points, bands at 3 k-points): 28 s on 16 vCPUs (AMD EPYC).", "Our DFT code, r²SCAN single point with band energies (12 atoms, 128 k-points, bands at 4 k-points): 5 s on 4 vCPUs (Intel Xeon).", "Our DFT code, r²SCAN DFPT Γ-point phonons, permittivity and Born charges with their ground state (12 atoms, 75 k-points): 5.8 min on 4 vCPUs (Intel Xeon 6975P-C).", "pydefect, finite-size charge corrections, 22 runs: 2 to 3 s each on 4 vCPUs (AMD EPYC), summing to 45 s.", "Its runs, timed or not, include those on the perfect crystal, and the semilocal search for the defect's structures."]}}